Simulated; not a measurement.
{"formula": "ScRu6P4", "space_group": "P-6m2", "property": "orbital make-up of the electronic states", "method": {"name": "r²SCAN, with Löwdin's projections of the states", "program": "our DFT code", "known_error": "In our tests on 61 crystals, our DFT code and VASP agreed within 0.05 eV on a centre and 1 point on a share nine times in ten, but another choice of orbitals often changes a share by 10 to 60% of itself, and typically moves a centre by 0.1 eV, or by 0.3 for an early metal's d and 0.7 for a metal's p."}, "notes": ["Our DFT code projects the states on free atoms' orbitals, made orthogonal by Löwdin's method, and our own script averages over energy, so counts and shares are approximate.", "A shell's centre is the mean energy of the middle 80% of its filled states, over all its element's atoms, and its marks are the means around their 10% and 90% points. Its count includes its share of the bonds, so a formally empty shell has one too.", "Energies are from the Fermi level, and states are counted down to −12 eV, or −17 for Sc 3d and P 3p. A shell may have gaps between its marks, so its centre is a mean and needn't be a level. Weight in a distant band can pull a mark far out, and the centre too.", "Densities of states are of both spins, and are converged to about 5%, except beside narrow peaks and in dips. Those at the Fermi level are averaged over about 0.1 eV, so beside a steep edge they take in its tail.", "The rest of the states lies in shells that aren't named, such as most elements' outer s, or in no orbital, as between the atoms. Most metals' empty p shells aren't projected on, so their neighbours' counts and shares take in part of that weight.", "The d shell of Sc is wide enough to take in part of the neighbours' states, so its weight in the filled states and at the Fermi level can be too high."], "values": {"filled_shells": {"Sc 3d": {"electrons_per_atom": 1.8, "centre_eV": -2.57, "lower_mark_eV": -7.3, "upper_mark_eV": -0.5}, "Ru 4d": {"electrons_per_atom": 7.3, "centre_eV": -2.87, "lower_mark_eV": -6.1, "upper_mark_eV": -0.7}, "P 3p": {"electrons_per_atom": 3.4, "centre_eV": -5.2, "lower_mark_eV": -7.1, "upper_mark_eV": -2.0}}, "states_at_the_fermi_level_per_eV_per_atom": 0.38, "mean_states_per_eV_per_atom_in_ranges_from_the_fermi_level": {"−1.5 to 0 eV": 0.96, "−0.3 to 0 eV": 0.42, "0 to 0.3 eV": 0.33, "0 to 1.5 eV": 0.41}, "shares_at_the_fermi_level_percent": {"Ru 4d": 71, "P 3p": 13, "Sc 3d": 7, "the rest": 10}, "states_at_the_fermi_level_per_eV_per_atom_of_its_element": {"Sc 3d": 0.29, "Ru 4d": 0.5, "P 3p": 0.13}}, "structure": {"cell": {"a": 6.89, "c": 3.648}, "sites": [["Sc", "1a", 0, 0, 0], ["Ru", "3j", 0.5358, 0.4642, 0], ["Ru", "3k", 0.1968, 0.8032, 0.5], ["P", "1c", "1/3", "2/3", 0], ["P", "3k", 0.8141, 0.1859, 0.5]], "relaxed_in": "r²SCAN", "starting_structure": "a calculated one from the Materials Project"}, "ground_state": {"method": "r²SCAN", "program": "our DFT code", "energy_above_hull_meV_per_atom": 0, "magnetic_order": "none"}, "notes_on_the_results": {"notes": ["Within 1.5 eV of the Fermi level the density of states, per eV and atom and averaged over about 0.1 eV, is highest (1.55) at −1.05 eV. It stays above half of that from −1.83 to −0.43 eV. Within 1.5 eV of the Fermi level it is lowest (0.29) at +0.15 eV."]}, "run_times": {"this_property": ["Our DFT code, r²SCAN single point with density of states (11 atoms, 360 k-points, 2,178-point k-mesh for the density of states): 19 s on 16 vCPUs (AMD EPYC)."]}}